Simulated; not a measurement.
{"formula": "Cs3TlMn2Br8", "space_group": "P-3m1", "property": "Bader charges", "method": {"name": "r²SCAN+U+rVV10 (U = 1.7 eV on Mn), with Bader's analysis of the density", "program": "our DFT code", "known_error": "In our tests on over 100 crystals, our DFT code's and VASP's mean charges of an element differed by 0.01 e in the median, and by about 0.3 e at most, in perchlorates, where our DFT code's match a calculation with all the electrons."}, "notes": ["A Bader charge is not an oxidation state: in a salt it's usually smaller, and in an alloy it also counts how the atoms share the space.", "Our own script averages the atoms' charges, and gives any maximum of the density on a bond between two like atoms of a non-metal or metalloid to those atoms.", "The values leave out spin–orbit coupling.", "The remaining notes are on the crystal's structure and ground state.", "In our tests on five chlorides and bromides, the gap in r²SCAN with a U was up to 1.5 eV too narrow.", "With spin–orbit coupling a gap in r²SCAN+U+rVV10 is usually too narrow, so it needn't be nearer the real one than the gap without.", "r²SCAN+U+rVV10 can choose the wrong magnetic order, or give one to a crystal that really has none."], "structure": {"cell": {"a": 7.866, "c": 10.251}, "sites": [["Cs", "1a", 0, 0, 0], ["Cs", "2d", "1/3", "2/3", 0.3914], ["Tl", "1b", 0, 0, 0.5], ["Mn", "2d", "1/3", "2/3", 0.8177], ["Br", "2d", "1/3", "2/3", 0.0558], ["Br", "6i", 0.1689, 0.8311, 0.7064]], "relaxed_in": "r²SCAN+U+rVV10 (U = 1.7 eV on Mn)", "starting_structure": "a calculated one from the Alexandria database"}, "values": {"mean_charges_e": {"Cs": 0.88, "Tl": 0.66, "Mn": 1.3, "Br": -0.73}, "mean_basin_volumes_Å3": {"Cs": 42.9, "Tl": 29.7, "Mn": 15.1, "Br": 44.8}}, "ground_state": {"method": "r²SCAN+U+rVV10", "program": "our DFT code", "energy_above_hull_meV_per_atom": 79, "magnetic_order": "antiferromagnetic"}, "run_times": {"this_property": ["Our DFT code, r²SCAN+U+rVV10 single point with Bader charges (14 atoms, 100 k-points, spin-polarised): 28 s on 16 vCPUs (AMD EPYC)."]}}